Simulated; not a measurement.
{"formula": "CsInGa2I8", "space_group": "R-3", "property": "Bader charges", "method": {"name": "r²SCAN+rVV10, with Bader's analysis of the density", "program": "our DFT code", "known_error": "In our tests on over 100 crystals, our DFT code's and VASP's mean charges of an element differed by 0.01 e in the median, and by about 0.3 e at most, in perchlorates, where our DFT code's match a calculation with all the electrons."}, "notes": ["A Bader charge is not an oxidation state: in a salt it's usually smaller, and in an alloy it also counts how the atoms share the space.", "Our own script averages the atoms' charges, and gives any maximum of the density on a bond between two like atoms of a non-metal or metalloid to those atoms.", "The values leave out spin–orbit coupling.", "The remaining notes are on the crystal's structure and ground state.", "The gap of a halide in r²SCAN+rVV10 is typically 25 to 35% too narrow, by our tests."], "structure": {"cell": {"a": 7.509, "c": 31.811}, "sites": [["Cs", "3a", 0, 0, 0], ["In", "3b", 0, 0, 0.5], ["Ga", "6c", 0, 0, 0.2562], ["I", "6c", 0, 0, 0.3363], ["I", "18f", 0.009, 0.3784, 0.5624]], "relaxed_in": "r²SCAN+rVV10", "starting_structure": "a calculated one from the Alexandria database"}, "values": {"mean_charges_e": {"Cs": 0.85, "In": 0.67, "Ga": 1.05, "I": -0.45}, "mean_basin_volumes_Å3": {"Cs": 42.3, "In": 32.5, "Ga": 15.4, "I": 51.3}}, "ground_state": {"method": "r²SCAN+rVV10", "program": "our DFT code", "energy_above_hull_meV_per_atom": 14, "magnetic_order": "none"}, "run_times": {"this_property": ["Our DFT code, r²SCAN+rVV10 single point with Bader charges (12 atoms, 81 k-points): 16 s on 16 vCPUs (Intel Xeon)."]}}